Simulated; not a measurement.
{"formula": "YScO3", "space_group": "Pnma", "property": "barrier to an ion's migration", "of": {"ion": "O", "charge": -2, "mechanism": "vacancy", "path": "the easiest"}, "method": {"name": "r²SCAN in a supercell, on paths from nudged elastic bands in the learned potential PET-MAD", "program": "The DFT code, with UPET 0.3.1 and ASE 3.30 for the paths", "known_error": "For doubly charged ions in crystals without moments we have compared only four barriers with measurements, which plain r²SCAN missed by 0.1 to 0.3 eV, three of them too low."}, "notes": ["The barrier is the least energy, above the lowest form of one isolated vacancy, at which the hops that were found join into an endless path. The energy to make the vacancy, its binding to other defects, and zero-point motion are left out.", "The supercell has 80 atoms and repeats every 10.8 Å, with the crystal's lattice held. The vacancy is made by removing O²⁻, against a uniform background charge, so no polaron goes with it.", "Within one search, any second potential only recalculates the energies, with no atom moved, and its figures aren't given here.", "An element's sites are numbered in the order in which the structure lists them.", "Fixed settings of the search for hops, unless a run says otherwise: BFGS relaxes the defect's forms to 0.015 eV/Å or for 150 steps, whichever comes first. A band starts with 5 to 9 images between its ends, and has springs of 1 eV/Å² and the improved tangent. FIRE moves it to 0.3 eV/Å or for 25 steps, and then, with its top image climbing and looser limits for the others, to 0.04 eV/Å or for 80 steps. A band that passes a resting place is split there. A top image that hasn't settled is then moved on its own, by BFGS. A hop is given up if its ends relax to other places, if over 0.12 eV/Å is left on its top image, or if an atom jumps over 2.2 Å between images. In a larger cell BFGS relaxes each form and saddle to 0.01 eV/Å or for 110 steps, with a saddle kept from moving along its band. Any band still running 120 minutes into the search is stopped, and so is any relaxation at 180 minutes.", "Fixed settings of DFT's correction of a hop: it takes up to 10 quasi-Newton steps, which start from the potential's force constants and move no atom over 0.2 Å. They end once the next is predicted to change the energy by under 0.02 eV, or 0.06 after the last that is allowed, and that change is added. A saddle whose first forces reach 0.15 eV/Å (rms) is also tested by a step off it, if any step is left.", "The remaining notes are on the crystal's structure and ground state.", "The gap in r²SCAN is typically 20 to 30% too narrow, by our tests."], "caution": "Some of these results are doubtful; see the notes after them.", "values": {"barrier_eV": 0.57, "path_crosses_the_crystal": "in the bc plane", "hops_calculated_in_DFT": [{"between": "O2 and O1", "length_Å": 2.89, "saddle_above_the_lowest_form_eV": 0.55}, {"between": "O2 and O2", "length_Å": 2.98, "saddle_above_the_lowest_form_eV": 0.57}, {"between": "O2 and O1", "length_Å": 2.91, "saddle_above_the_lowest_form_eV": 0.59}, {"between": "O2 and O2", "length_Å": 2.93, "direction": "in the ac plane", "saddle_above_the_lowest_form_eV": 0.62}], "energy_above_the_lowest_form_eV": {"O2": 0.0, "O1": 0.11}, "neighbours_of_the_moving_ion": {"at_the_limiting_saddle": "1 Sc at 2.00 Å and 2 Y at 2.24 Å", "nearest_other_atom_there": "O at 2.60 Å", "nearest_Sc_there_had_they_not_moved": "1.86 Å", "nearest_Sc_when_it_is_on_its_lattice_site": "2 at 2.09 Å"}, "by_the_learned_potential_alone": {"barrier_without_size_correction_eV": null, "energies_along_the_limiting_hop_without_size_correction_eV": [0.17, 0.19, 0.07, 0.02, 0.0, 0.29, 0.65, 0.58, 0.33, 0.01], "limiting_hop_bows_by_Å": 0.4}}, "structure": {"cell": {"a": 5.712, "b": 7.911, "c": 5.421}, "sites": [["Y", "4c", 0.0631, 0.25, 0.4803], ["Sc", "4a", 0, 0, 0], ["O", "4c", 0.4433, 0.25, 0.6292], ["O", "8d", 0.1939, 0.5677, 0.691]], "relaxed_in": "r²SCAN", "starting_structure": "a calculated one from the Materials Project"}, "ground_state": {"method": "r²SCAN", "program": "dft", "energy_above_hull_meV_per_atom": 15, "magnetic_order": "none"}, "notes_on_the_results": {"notes": ["The potential's own values and the neighbours at the saddle come from structures that the learned potential PET-MAD relaxed and DFT didn't. The potential was trained on r²SCAN, and has no notion of charge.", "As the potential relaxes it in this supercell, without DFT, the vacancy is lowest at O2. It is 0.08 eV higher at O1.", "For the saddle, DFT's energy is that of a structure which the potential relaxed and DFT didn't, since DFT's forces on it were already small.", "The barrier isn't corrected for the strain between the defect and its periodic copies, which is often worth 0.1 eV. The potential's correction, from a cell of 320 atoms (15.8 Å), wasn't applied, since its energies, on structures that it relaxed and DFT didn't, shift there against each other by up to 0.13 eV, which for an anion's vacancy may come from a change of its charge in the potential, and not from strain. By a sum over point charges, the charge's interaction with its copies makes the barrier too high by about 0.5 eV divided by the static permittivity, which wasn't calculated.", "In the potential, and before any correction for the cell's size, the limiting hop has a resting place on the way, 0.65 eV below the saddle.", "On the potential's vacancy and saddle, r²SCAN found forces of 0.08 eV/Å (rms). Relaxing the vacancy in r²SCAN moved atoms by up to 0.10 Å. That took 1 step for the vacancy.", "Joining hops into one network in all three directions takes 0.61 eV with a size correction, by a calculation that rests partly on structures which only the potential relaxed.", "The potential's own barrier has no value, since the search failed to reach the saddle of a hop that may decide the barrier. Taken as they stand, its energies give 0.65 eV in this supercell.", "The search follows a limited number of forms and hops, and can miss a lower path. Of 13 candidate hops, 8 were followed to a saddle."]}, "run_times": {"this_property": ["The learned potential PET-MAD, relaxations and nudged elastic bands for a vacancy's hops (79 atoms, at least 8 paths, minima and saddles relaxed again with 319 atoms): 17 min on 16 vCPUs (Intel Xeon).", "The learned potential PET-MAD, finite-difference Hessian to precondition DFT's steps, 6 runs (79 atoms): 72 s to 1.8 min each on 4 vCPUs (AMD EPYC), summing to 9.4 min.", "r²SCAN single point, 11 runs (79 atoms, 1 k-point, charged cell): 17 to 27 s each on 4 vCPUs, summing to 4.3 min.", "Together these used 5.5 vCPU-hours."]}}